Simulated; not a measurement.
{"material": "anatase TiO₂ with 4 Zr for Ti in 8 formula units, with its cations in a quasi-random order, stress-free", "wanted": "its permittivity, soft modes and gap, as a capacitor's dielectric", "series": ["anatase TiO₂ with n times 1 Zr for Ti, with its cations in a quasi-random order, stress-free: the share changes", "anatase TiO₂ with 4 M for Ti in 8 formula units, with its cations in a quasi-random order, stress-free: M changes"], "method": "Plane-wave PAW DFT in VASP 6.6.1 (a patched build, r10), at 0 K and without spin, in a neutral periodic cell, Ti₄Zr₄O₁₆. It has a cutoff of 600 eV, mostly the GW potentials, a correction for Pulay stress, and 8 k-points, moved a quarter of a step off Γ. Its cations' order is the one in that cell whose pair correlations are nearest to a random alloy's. The learned potential PET-MAD searched for distortions from 34 shaken starts, and PBEsol relaxed its lowest 2 minima and went on from the lowest. As the cell repeats, its added Zr atoms form endless sheets of sites under 4 Å apart. Each functional relaxed the atoms and the lattice itself, and went on downhill wherever a vibration at Γ was unstable, alone or with a strain, whose stiffness was taken from the learned potential. So only distortions with this cell's period were tried. Force constants are by central differences: along all 69 directions in PBEsol, and along the soft and polar ones (13 in r²SCAN+rVV10 and 21 in the LDA) in the others, with PBEsol's between the rest. Optical permittivities and Born charges are by perturbation theory, which VASP doesn't have for meta-GGAs. So each permittivity that is labelled r²SCAN+rVV10 has that functional's structure and forces, but PBEsol's optical part and Born charges on that structure. For fields of 1 MV/cm, the atoms are relaxed at fixed strain under the field's forces on their zero-field Born charges, with the symmetry that the field leaves. Gaps are on a finer mesh through Γ. A hybrid's is for the r²SCAN+rVV10 structure, as PBEsol's gap there plus the hybrid's change from it on a coarse mesh. The dielectric-dependent hybrid is PBE0 with its share of exact exchange set to 1 over PBEsol's mean optical permittivity there.", "definitions": "Permittivities are relative and at fixed strain, for one domain with classical ions at 0 K, and have no part from moving walls, hopping defects or carriers. a, b and c are the conventional axes of the ideal anatase structure, as this cell deforms them. Where it shears them, values along a, b and c are along the three perpendicular directions that lie nearest to them. A mean is a third of the trace. A numerical range is for every force constant being 0.1 eV/Å² stiffer or softer, and a permittivity is given as over a value where a direction that carries a dipole is too flat to resolve. The permittivity between two fields is the change in electric displacement over the change in field, each applied to the relaxed cell. An axis's soft mode is the lowest transverse vibration that gives at least a tenth of the ions' permittivity along it, or else the one that gives most. Where several give about a tenth, a slight change in the forces can change which that is. A negative frequency is an imaginary one. A polar distortion is one that allows a polarisation which the ions on their ideal sites wouldn't, and may be only a dopant's off-centring. Shifts are from the nearest ideal sites, less the anions' mean shift. Their polarisation has no part from the electrons, and includes that of the atoms that move around a dopant or vacancy, which isn't ferroelectricity. Space groups hold within 0.012 Å, and coordinations are Hoppe's effective ones. A cell's framework is the bonds of the cations on Ti's sites, up to 1.3 times each one's mean length. The cell counts as its phase while it keeps most of the ideal framework's bonds, gains few others, and keeps roughly its shape, so it may be tilted, distorted, or rebuilt around a dopant.", "known_errors": ["Against measurements, where the first method is judged by marks that were set beforehand. In these checks alone, a cell with any polar distortion counts as having a 1/ε of 0, since none of the measured crystals is ferroelectric.", "1/ε of rutile, anatase, SnO₂ and GeO₂ at room temperature, in r²SCAN+rVV10, PBEsol and the LDA: 7 values are off by a mean 27%, 31% and 21%, or with signs −23%, −31% and −19% (mark 20%). That misses.", "1/ε of rutile, titanates and BaZrO₃ under 50 K, in r²SCAN+rVV10, PBEsol and the LDA: 6 values are off by a mean 32%, 49% and 31%, or with signs −27%, −49% and −2.7% (mark 20%). That misses.", "1/ε between undoped oxides or their axes, in r²SCAN+rVV10, PBEsol and the LDA: 20 changes are off by 23%, 24% and 26% of their mean size (mark 50%); the sign is right in 20, 20 and 20 of 20 (mark 80%). That passes. Scored again afterwards, with each polar cell's own permittivity: 20 changes are off by 24%, 26% and 26% of their mean size; the sign is right in 20, 19 and 20 of 20.", "1/ε with doping or alloying, in rutile, perovskites and MgO, where Al in rutile has only a sign, in r²SCAN+rVV10, PBEsol and the LDA: 7 changes are off by 132%, 122% and 136% of their mean size (mark 50%); the sign is right in 8, 5 and 7 of 10 (mark 80%). That misses. Scored again afterwards, with each polar cell's own permittivity: 7 changes are off by 62%, 72% and 63% of their mean size; the sign is right in 8, 6 and 7 of 10.", "SrTiO₃'s permittivity between ±1 MV/cm at room temperature, from a fit that is probably extrapolated, and which of two directions in rutile a field lowers more, in r²SCAN+rVV10, PBEsol and the LDA: 1 value is off by 39%, 54% and 17%, or with signs 39%, 54% and 17% (mark 30%); the sign is right in 1, 1 and 1 of 1 (mark 100%). That misses.", "Undoped oxides' soft modes at room temperature, in r²SCAN+rVV10, PBEsol and the LDA: 11 values are off by a mean 17%, 27% and 15%, or with signs −14%, −27% and −9% (mark 15%). That misses.", "Undoped oxides' lattice constants at room temperature, in r²SCAN+rVV10, PBEsol and the LDA: 12 values are off by a mean 0.2%, 0.3% and 1.2%, or with signs −0.2%, −0.3% and −1.2% (mark 0.5%). That passes.", "Undoped oxides' optical permittivity, which for the first method is PBEsol's on its structure, in r²SCAN+rVV10, PBEsol and the LDA: 7 values are off by a mean 15%, 16% and 15%, or with signs 15%, 16% and 15% (mark 10%). That misses.", "Undoped oxides' gaps, mostly optical ones, in HSE06, the dielectric-dependent hybrid, r²SCAN+rVV10, PBEsol and the LDA: 18 values are off by a mean 8%, 6%, 29%, 42% and 40%, or with signs −2.6%, 3.0%, −29%, −42% and −40% (mark 10%); 11 changes are off by 38%, 20%, 38%, 48% and 43% of their mean size (mark 50%); the sign is right in 10, 11, 10, 9 and 10 of 11 (mark 80%). That passes.", "A ferroelectric cell's permittivity is that of one frozen domain. So a dopant or strain that makes it more polar can lower it here, and yet raise it at room temperature, by bringing the Curie point nearer. No such permittivity has a check against measurements.", "A finer k-mesh moved a soft mode's force constant by up to 0.1 eV/Å² in rutile, anatase and SrTiO₃, which is about 3% of a permittivity of 100, and 30% of one of 1,000. Equivalent axes can differ by as much. Four cases were repeated whole on finer meshes, which moved their gaps by under 1%.", "In the first 63 repeats in Quantum ESPRESSO, with other potentials, PBEsol's 1/ε differed by a median 3%. Soft crystals differed more: KTaO₃'s permittivity was about 330 here and 2,500 there, and BaO's 109 and 75.", "A doped cell is one arrangement, and not an average over them. So the arrangement, and the cell's shape, can decide the sign of a change, and of a trend with the share.", "The learned potential slightly favours polar forms. Of the first 135 cells that were searched again from another seed, two ended lower, by 1 and 4 meV per formula unit. "], "doubts": ["Some of these results are doubtful; see the notes after them."], "static_permittivity_along_a_b_c": {"r²SCAN+rVV10": [47.4, 47.4, 24.0], "PBEsol": [46.3, 46.3, 25.0], "LDA": [92.3, 92.3, 19.6]}, "mean_static_permittivity": {"r²SCAN+rVV10": 39.6, "PBEsol": 39.2, "LDA": 68.0}, "principal_static_permittivities": {"r²SCAN+rVV10": [18.1, 37.0, 63.6], "PBEsol": [18.8, 36.5, 62.4], "LDA": [17.7, 89.6, 96.8]}, "optical_permittivity_along_a_b_c": {"PBEsol on the r²SCAN+rVV10 structure": [5.56, 5.56, 5.12], "PBEsol": [5.54, 5.54, 5.12], "LDA": [5.63, 5.63, 5.15]}, "along b (the most polarisable axis in PBEsol)": {"static_permittivity's_numerical_range": {"r²SCAN+rVV10": [44.9, 52.5], "PBEsol": [44.2, 50.5], "LDA": [80.2, 117]}, "permittivity_between_fields_of_±1_MV_per_cm": {"r²SCAN+rVV10": 86.6, "PBEsol": 89.7, "LDA": 65.9}, "polarisation_gained_in_each_field_uC_per_cm2": {"r²SCAN+rVV10": [11.82, 3.33], "PBEsol": [12.41, 3.3], "LDA": [6.99, 4.52]}, "energy_stored_in_each_field_J_per_cm3": {"r²SCAN+rVV10": [2.52, 1.57], "PBEsol": [3.34, 1.55], "LDA": [2.65, 1.9]}}, "soft_mode_along_a_b_c_per_cm": {"r²SCAN+rVV10": [41, 41, 41], "PBEsol": [102, 102, 102], "LDA": [41, 41, 306]}, "its_share_of_the_ions'_permittivity": {"r²SCAN+rVV10": [0.12, 0.12, 0.11], "PBEsol": [0.15, 0.15, 0.14], "LDA": [0.21, 0.21, 0.1]}, "the_cell's_lowest_and_highest_optical_vibration_per_cm": {"PBEsol": [42, 824]}, "gap_eV": {"r²SCAN+rVV10": 2.73, "PBEsol": 2.37, "LDA": 2.29, "HSE06": 3.9, "dielectric-dependent hybrid": 4.03}, "dielectric-dependent_hybrid's_share_of_exact_exchange": 0.185, "space_group": {"r²SCAN+rVV10": "P2_1, with a polar distortion", "PBEsol": "P2_1, with a polar distortion", "LDA": "P2_1, barely polar"}, "a_b_c_A": {"r²SCAN+rVV10": [3.89, 3.89, 10.142], "PBEsol": [3.884, 3.884, 10.145], "LDA": [3.836, 3.836, 10.123]}, "angles_deg": {"r²SCAN+rVV10": [90.6, 90.6, 89.9], "PBEsol": [90.5, 90.5, 89.9], "LDA": [91.4, 91.4, 89.8]}, "volume_per_formula_unit_A3": {"r²SCAN+rVV10": 38.36, "PBEsol": 38.26, "LDA": 37.21}, "mean_polar_shift_of_Ti_along_a_b_c_A": {"r²SCAN+rVV10": [0.029, -0.029, 0.0], "PBEsol": [0.031, -0.031, 0.0], "LDA": [-0.017, 0.017, 0.0]}, "polarisation_of_the_ions'_shifts_by_formal_charges_uC_per_cm2": {"r²SCAN+rVV10": 3.3, "PBEsol": 3.6, "LDA": 0.5}, "what_explains_them_in_r²SCAN+rVV10": {"by_element": {"Zr": {"mean_bond_A": 2.073, "shortest_bond_A": 2.02, "coordination": 5.9, "largest_shift_A": 0.14, "mean_PBEsol_born_charge_along_a_b_c_e": [5.71, 5.71, 5.47]}, "Ti": {"mean_bond_A": 1.96, "shortest_bond_A": 1.888, "coordination": 5.8, "largest_shift_A": 0.12, "mean_PBEsol_born_charge_along_a_b_c_e": [6.09, 6.09, 5.12]}, "O": {"largest_shift_A": 0.22, "mean_PBEsol_born_charge_along_a_b_c_e": [-2.95, -2.95, -2.65]}}, "framework's_bonds": {"ideal": 48, "lost": 0, "new": 0}, "valence_edge": {"over_the_mean_potential_at_the_oxygen_cores_eV": 122.24, "elements'_shares": {"O": 0.97}}, "conduction_edge": {"over_the_mean_potential_at_the_oxygen_cores_eV": 124.98, "elements'_shares": {"Ti": 0.92, "O": 0.05}}}, "changes": {"from": "anatase TiO₂, stress-free", "1000 over the mean static permittivity": {"r²SCAN+rVV10": 4.3, "PBEsol": 6.2, "LDA": -7.7, "methods_agree_on_the_sign": "no"}, "the permittivity between fields of ±1 MV/cm along the most polarisable axis": {"r²SCAN+rVV10": 29.3, "PBEsol": 27.1, "LDA": 12.8, "methods_agree_on_the_sign": "yes"}, "the gap, in eV": {"r²SCAN+rVV10": 0.18, "PBEsol": 0.23, "LDA": 0.18, "HSE06": 0.21, "dielectric-dependent hybrid": 0.53, "methods_agree_on_the_sign": "yes"}}, "r²SCAN+rVV10_structure": {"cell_A": [[3.893, 3.893, -0.04], [3.887, -3.887, 0.0], [0.048, 0.048, -10.141]], "fractional_positions": {"Zr": "0.9950 0.5035 0.4999; 0.5050 0.0035 0.5001; 0.2485 0.2436 0.2369; 0.2515 0.7436 0.7631", "Ti": "0.9928 0.0162 0.9987; 0.7495 0.2463 0.7622; 0.7505 0.7463 0.2378; 0.5072 0.5162 0.0013", "O": "0.9845 0.5013 0.2846; 0.9983 0.4819 0.7153; 0.9908 0.0024 0.8059; 0.5017 0.9819 0.2847; 0.2448 0.2486 0.0309; 0.2471 0.2500 0.4458; 0.5155 0.0013 0.7154; 0.9850 0.9914 0.1926; 0.2529 0.7500 0.5542; 0.2552 0.7486 0.9691; 0.5150 0.4914 0.8074; 0.7354 0.2672 0.5602; 0.7509 0.7475 0.0375; 0.7646 0.7672 0.4398; 0.7491 0.2475 0.9625; 0.5092 0.5024 0.1941"}}, "notes_on_the_results": {"doubts": ["The functionals differ more than twofold on the polarisation of its ions' shifts, so their static permittivities are for different states.", "In r²SCAN+rVV10 and PBEsol a field of 1 MV/cm seems to switch the cell to another polarisation or form, which may even lie slightly lower, so the permittivity between the fields includes that jump, and may not be reversible.", "In r²SCAN+rVV10 and PBEsol the cell is polar, so its permittivity may be a frozen ferroelectric's, and far from that at room temperature."]}, "run_times": ["a search with the learned potential PET-MAD (24 atoms): 155 s on 16 vCPUs (AMD EPYC).", "PBEsol relaxation in VASP, 3 runs (24 atoms): 275 to 378 s each on 16 vCPUs (AMD EPYC).", "PBEsol forces on displaced atoms in VASP, 3 runs (24 atoms): 1,056 to 1,816 s each on 16 vCPUs (AMD EPYC, Intel Xeon).", "r²SCAN+rVV10 relaxation in VASP, 2 runs (24 atoms): 1,015 to 1,277 s each on 16 vCPUs (AMD EPYC, Intel Xeon).", "PBEsol permittivity and Born charges by perturbation theory in VASP, 2 runs (24 atoms): 709 to 737 s each on 16 vCPUs (AMD EPYC, Intel Xeon).", "r²SCAN+rVV10 forces on displaced atoms in VASP, 2 runs (24 atoms): 619 to 800 s each on 16 vCPUs (AMD EPYC).", "r²SCAN+rVV10 relaxation under constant forces in VASP, 5 runs (24 atoms): 918 to 1,345 s each on 16 vCPUs (AMD EPYC).", "r²SCAN+rVV10 levels on a fine mesh in VASP (24 atoms): 710 s on 16 vCPUs (AMD EPYC).", "PBEsol relaxation under constant forces in VASP, 2 runs (24 atoms): 188 to 478 s each on 16 vCPUs (AMD EPYC, Intel Xeon).", "PBEsol levels on a fine mesh in VASP, 2 runs (24 atoms): 301 to 318 s each on 16 vCPUs (AMD EPYC).", "LDA relaxation in VASP (24 atoms): 418 s on 16 vCPUs (AMD EPYC).", "LDA forces on displaced atoms in VASP, 2 runs (24 atoms): 648 to 745 s each on 16 vCPUs (AMD EPYC, Intel Xeon).", "LDA permittivity and Born charges by perturbation theory in VASP (24 atoms): 495 s on 16 vCPUs (AMD EPYC).", "LDA relaxation under constant forces in VASP, 2 runs (24 atoms): 221 to 278 s each on 16 vCPUs (AMD EPYC, Intel Xeon).", "LDA levels on a fine mesh in VASP (24 atoms): 337 s on 16 vCPUs (AMD EPYC).", "HSE06 single point in VASP (24 atoms): 583 s on 32 vCPUs (Intel Xeon).", "dielectric-dependent hybrid single point in VASP (24 atoms): 525 s on 32 vCPUs (Intel Xeon)."]}